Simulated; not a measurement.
{"formula": "Pd8Zn3P2", "space_group": "Cmmm", "property": "relaxed structure and formation energy", "method": {"name": "r²SCAN", "program": "dft", "known_error": "On alloys and other crystals with few anions or none in our tests, it missed measured formation enthalpies by 0.05 eV per atom and volumes by 1.5% on average. Its competing phases and elements may have used any of our builds. Put on one zero, their energies agreed within 0.13 meV per atom in nine of ten, but about one magnetic run in fifty ended in another state."}, "notes": ["The hull is built from a list of measured and predicted phases of these elements, in the same method. Most of those were relaxed by a learned potential and then loosely by DFT, which in a few left the potential's cell as it was.", "In our tests the cohesive energies of 22 transition metals missed by 0.4 eV per atom on average, and a compound carries its elements' errors in proportion.", "The states at the Fermi level are averaged over about 0.1 eV.", "A label such as Pd1 counts that element's sites, in the structure's order.", "The formation energy is relative to fcc Pd (ferromagnetic in r²SCAN, unlike the real metal; the moments lower that metal by about 10 meV per Pd atom), hcp Zn and black P (measured enthalpies usually start from red P or else from white P, which lies higher).", "Our list of phases has no other structure of this formula, so none was compared."], "caution": "Some of these results are doubtful; see the notes after them.", "values": {"formation_energy_eV_per_atom": -0.478, "energy_above_hull_meV_per_atom": 70, "cohesive_energy_eV_per_atom": 3.86, "band_gap_eV": 0.0, "states_at_fermi_level_per_eV_per_atom": 0.23, "unenhanced_sommerfeld_coefficient_mJ_per_K2_per_mol_of_atoms": 0.54, "density_g_per_cm3": 9.39, "volume_Å3_per_atom": 15.1, "magnetic_order": "none", "dimensions_of_bonding": 3, "is_polar": false, "nearest_neighbours_Å": {"Pd–P": 2.38, "Pd–Zn": 2.58}, "neighbours": {"Pd1": "2 P at 2.43 Å, 2 Zn at 2.58 Å and 6 Pd (1 at 2.82, 4 at 2.84 and 1 at 2.98 Å)", "Pd2": "2 P at 2.39 Å (109° apart), 4 Zn (2 at 2.72 and 2 at 2.74 Å) and 5 Pd (4 at 2.78 and 1 at 2.82 Å)", "Pd3": "2 P at 2.38 and 2.53 Å, 3 Zn (2 at 2.60 and 1 at 2.62 Å) and 5 Pd (2 at 2.78, 1 at 2.80 and 2 at 2.84 Å)", "Zn1": "8 Pd (4 at 2.62 and 4 at 2.74 Å) and 4 Zn at 2.74 Å [cuboctahedron]", "Zn2": "8 Pd (2 at 2.58, 4 at 2.60 and 2 at 2.72 Å) and 2 Zn at 2.74 Å", "P": "8 Pd at 2.38 to 2.53 Å [PPd₈ cube]"}, "lowest_mixture_of_other_formulas": [{"formula": "Pd3P", "space_group": "Pnma", "share_of_atoms": 0.492, "formation_energy_eV_per_atom": -0.509, "structure_is_from": "the Materials Project"}, {"formula": "PdZn", "space_group": "P4/mmm", "share_of_atoms": 0.462, "formation_energy_eV_per_atom": -0.596, "structure_is_from": "the Materials Project"}, {"formula": "PdP2", "space_group": "C2/c", "share_of_atoms": 0.046, "formation_energy_eV_per_atom": -0.497, "structure_is_from": "the Materials Project"}], "energy_above_that_mixture_meV_per_atom": 70}, "structure": {"cell": {"a": 8.051, "b": 12.482, "c": 3.906}, "sites": [["Pd", "4i", 0, 0.1195, 0], ["Pd", "4i", 0, 0.3456, 0], ["Pd", "8q", 0.2552, 0.1377, 0.5], ["Zn", "2c", 0.5, 0, 0.5], ["Zn", "4g", 0.2621, 0, 0], ["P", "4j", 0, 0.2347, 0.5]], "relaxed_in": "r²SCAN", "before_relaxation": {"source": "a calculated one from the Alexandria database", "space_group": "Cmmm", "cell": {"a": 7.748, "b": 12.997, "c": 4.055}, "sites": [["Pd", "4i", 0, 0.1543, 0], ["Pd", "4i", 0, 0.3725, 0], ["Pd", "8q", 0.2483, 0.1379, 0.5], ["Zn", "2c", 0.5, 0, 0.5], ["Zn", "4g", 0.217, 0, 0], ["P", "4j", 0, 0.2526, 0.5]]}}, "notes_on_the_results": {"notes": ["DFT reaches this structure both by itself and after a learned potential has taken the relaxation's first steps. No distortion of lower symmetry was looked for, except any that an order of spins or orbitals brings, so the crystal may be unstable against one.", "The crystal's relaxation moved far from the starting structure.", "No lower state came from starting with parallel spins.", "Its electrons could fill whole bands, but these overlap the next by at least 1.68 eV."]}, "run_times": {"relaxation_and_ground_state": ["The learned potential PET-MAD, first guess at the structure, which DFT may not use (13 atoms): 10 s on 4 vCPUs (Intel Xeon).", "r²SCAN single point, 5 runs (13 atoms): from 6 s (168 k-points, light settings) to 14 s (168 k-points, spin-polarised, light settings) on 4 vCPUs (AMD EPYC), summing to 52 s.", "r²SCAN single point (13 atoms, 432 k-points): 16 s on 16 vCPUs (Intel Xeon).", "r²SCAN relaxation, 2 runs (13 atoms): 6 s (180 k-points, 4 steps) and 6 s (105 k-points, 8 steps) on 16 vCPUs (AMD EPYC).", "r²SCAN single point with band energies (13 atoms, 250 k-points, bands at 196 k-points): 9 s on 16 vCPUs (AMD EPYC).", "Together these used 14 vCPU-minutes."]}}